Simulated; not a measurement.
{"formula": "SiC", "space_group": "P6_3mc", "property": "Seebeck coefficient against doping and temperature", "of": {"carriers": "holes"}, "method": {"name": "Boltzmann equation at a constant relaxation time, on r²SCAN's bands with spin–orbit coupling", "program": "The DFT code and BoltzTraP2 26.3.1", "known_error": "In our only tests with gaps over 1 eV in r²SCAN, on three oxides and TiCoSb, whose gaps reach 2.2 eV, it fell short of all 14 measured coefficients, typically by a third. Our checks add no k-points between the lines that a note describes, so a value can occasionally be off by several times what they show, above all where many bands cross near an edge, as in a supercell."}, "notes": ["Each mass is that of one parabolic band with as many holes and the same conductivity or Seebeck coefficient.", "The values without an axis are for grains of all orientations side by side.", "While one sign of carrier conducts, the coefficient depends on how the relaxation time changes with energy, and not on its length. The second set of values has scattering in proportion to the density of states, which in doped crystals missed measurements by more, nearly always falling short, and sometimes had the wrong sign.", "The highest power factor is sought among the dopings of 10¹⁷ to 10²¹ per cm³ that give the coefficient the carriers' own sign, and leave the Fermi level within 0.5 eV of the gap.", "Doping only moves the Fermi level in the static crystal's bands, which is crude at 10²¹ per cm³. Phonon drag and polarons are left out, and whether the crystal can be so doped or so heated isn't calculated.", "The remaining notes are on the crystal's structure and ground state.", "The gap in r²SCAN is typically 20 to 30% too narrow, by our tests."], "caution": "The crystal's structure or ground state is in some doubt; see the notes after the results.", "values": {"net_doping_per_cm3": [1e+18, 1e+19, 1e+20, 1e+21], "seebeck_coefficient_microvolt_per_K": {"300 K": [604, 406, 214, 67], "600 K": [690, 492, 296, 122], "900 K": [742, 544, 347, 162]}, "seebeck_coefficient_with_scattering_by_density_of_states_microvolt_per_K": {"300 K": [557, 360, 172, 42], "600 K": [643, 445, 250, 89], "900 K": [695, 497, 301, 125]}, "seebeck_coefficient_by_axis_microvolt_per_K": {"a": {"300 K": [608, 410, 215, 68], "600 K": [692, 494, 298, 125], "900 K": [745, 547, 350, 166]}, "c": {"300 K": [null, null, null, null], "600 K": [null, null, null, null], "900 K": [null, null, null, null]}}, "conductivity_over_relaxation_time_1e18_per_ohm_m_s": {"300 K": [null, null, null, null], "600 K": [null, null, null, null], "900 K": [null, null, null, null]}, "conductivity_over_relaxation_time_by_axis_1e18_per_ohm_m_s": {"a": {"300 K": [0.022, 0.22, 2.3, 22], "600 K": [0.022, 0.22, 2.2, 22], "900 K": [0.022, 0.22, 2.2, 22]}, "c": {"300 K": [null, null, null, null], "600 K": [null, null, null, null], "900 K": [null, null, null, null]}}, "fermi_level_below_the_valence_band_top_eV": {"300 K": [-0.11, -0.05, 0.02, 0.16], "600 K": [-0.28, -0.16, -0.04, 0.14], "900 K": [-0.47, -0.29, -0.11, 0.12]}, "conductivity_mass_in_electron_masses": {"300 K": [null, null, null, null], "600 K": [null, null, null, null], "900 K": [null, null, null, null]}, "seebeck_mass_in_electron_masses": {"300 K": [2.4, 2.4, 2.3, 2.3], "600 K": [2.3, 2.3, 2.3, 2.3], "900 K": [2.3, 2.3, 2.3, 2.3]}, "highest_power_factor_over_relaxation_time_1e10_W_per_m_K2_s": {"300 K": null, "600 K": null, "900 K": null}, "doping_at_that_power_factor_per_cm3": {"300 K": null, "600 K": null, "900 K": null}, "seebeck_coefficient_at_that_power_factor_microvolt_per_K": {"300 K": null, "600 K": null, "900 K": null}, "gap_of_these_bands_eV": 2.34}, "structure": {"cell": {"a": 3.078, "c": 40.289}, "sites": [["Si", "2a", 0, 0, 0], ["Si", "2a", 0, 0, 0.125], ["Si", "2a", 0, 0, 0.2501], ["Si", "2b", "1/3", "2/3", 0.0625], ["Si", "2b", "1/3", "2/3", 0.3125], ["Si", "2b", "1/3", "2/3", 0.4376], ["Si", "2b", "1/3", "2/3", 0.6876], ["Si", "2b", "1/3", "2/3", 0.8751], ["C", "2a", 0, 0, 0.0469], ["C", "2a", 0, 0, 0.1719], ["C", "2a", 0, 0, 0.297], ["C", "2b", "1/3", "2/3", 0.1095], ["C", "2b", "1/3", "2/3", 0.3594], ["C", "2b", "1/3", "2/3", 0.4844], ["C", "2b", "1/3", "2/3", 0.7346], ["C", "2b", "1/3", "2/3", 0.9221]], "relaxed_in": "r²SCAN", "starting_structure": "a calculated one from the Materials Project"}, "ground_state": {"method": "r²SCAN", "program": "dft", "energy_above_hull_meV_per_atom": 0, "magnetic_order": "none"}, "notes_on_the_results": {"notes": ["The bands have a gap of 2.34 eV, against a gap of 2.34 eV without spin–orbit coupling.", "The sums count the calculated bands' states within 1.2 eV of the band edges, with BoltzTraP2's limit on the Fermi function's argument (fd._FD_XMAX) set to 60. For the second set, our script finds the mean squared velocity at each energy in bins of 0.005 meV, on up to eight randomly shifted k-meshes.", "BoltzTraP2 interpolated the bands from 270 k-points that symmetry leaves distinct, and misses further points near the edges by about 4 meV. The crystal's lattice planes lie up to 40.3 Å apart, so each k-point near a band edge was put on a line of 16 across the zone, at right angles to those planes. As a check, the sums were repeated with lines of half as many, and with a Fourier series that is smoother from one line to the next, each time with other random shifts. That changes the given tables of Seebeck coefficients and conductivities by 5% or less, with a coefficient's size taken as at least 86 μV/K and at most 500. Any that it changes by over 5%, or doesn't give, is null, as is an axis's coefficient wherever its conductivity is. So is any mass or power factor that rests on one, or itself changes by over 10%, or whose best doping isn't settled.", "The remaining notes are on the crystal's structure and ground state.", "One structure of this formula that might lie lower, SiC (a second form in space group R3m, with 98 atoms in its primitive cell), went uncalculated, so the energy above the hull may be too low."]}, "run_times": {"this_property": ["r²SCAN+SOC single point with band energies, 4 runs (32 atoms, 64 k-points): from 26 s (bands at 19 k-points) to 2.3 min (bands at 206 k-points) on 16 vCPUs, summing to 4.2 min.", "BoltzTraP2, band interpolation and Boltzmann transport, 3 runs (32 atoms, 76 bands): from 1.8 min (154 irreducible k-points) to 12 min (270 irreducible k-points) on 4 vCPUs, summing to 22 min.", "Together these used 2.6 vCPU-hours."]}}